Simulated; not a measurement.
{"property": "migration barrier of a dopant or an impurity", "host": "BN", "host_structure": "hexagonal", "guest": "K", "defect": "interstitial K", "charge": 1, "unpaired_electrons": 0, "choice_of_charge": "Only this charge was tried. It needn't be the stable one at a given Fermi level.", "definition": "The highest point of the lowest path that was found on which the guest can travel without end in at least one direction, counted from the defect's lowest form (a form is a relaxed local minimum), at a fixed charge and spin. As for diffusion in equilibrium, the path needn't pass through that form, though a guest that starts there has to get out of it first. The guest may take a host atom's site while that atom stays beside it (within 3.3 Å for the lowest form, unless the path has a lower one, and about 4.7 Å on the way, or 0.3 Å more in the larger cell). It leaves out the energy to form the defect, and any trapping at others.", "method": "Plane-wave PAW DFT in our DFT code, on the host's measured lattice (Wyckoff, Crystal Structures, volume 1, 1963), with the supercell fixed and all atoms free, but for one far atom in each layer, whose two coordinates along the layer were fixed to keep the layers in register. Forms were relaxed from many starts and joined by climbing-image elastic bands, in r²SCAN at 420 eV, in 128 sites with one mean-value k-point. The search then went on from its low forms and hops in 432 sites with the Γ point. In all it took 33 relaxations and 13 bands in r²SCAN. r²SCAN's barrier is from single points on the deciding structures, at 520 eV with one mean-value k-point. HSE06's adds to each of those the change from r²SCAN to HSE06 in the 128-site cell, where both relaxed the forms and the bands. HSE06 had no search of its own. The barrier has no spin polarisation. Single points at 420 eV, with the searches' k-points, then tested the lowest form and the highest saddle against r²SCAN's triplet and, if that lay under 2.5 eV above, against a start with opposite spins. Warnings about magnetism can come from those. A charged cell has a uniform background, and no correction, which would nearly cancel in a barrier. There is no zero-point, thermal, spin–orbit or added dispersion term.", "known_errors": "Against measured barriers of interstitials, r²SCAN missed 13 in covalent semiconductors, mostly silicon, by 0.11 eV on average (at worst 0.75 too low); 5 of H, Li and He in TiO₂, SnO₂ and In₂O₃ by 0.42 eV on average (at worst 1.15 too low); and 10 loosely measured ones, most in nitrides, by 0.43 eV on average (at worst 1.15 too low). HSE06 did about as well. None was of a halogen or in HfO₂, ZrO₂ or Al₂O₃, and a measured barrier can include trapping or be along a harder direction. The search can miss a lower form or path. A second one, with other random starts and twice the effort, moved 3 of 97 barriers by over 0.1 eV. VASP, on the same structures, came within 0.02 eV of 18 r²SCAN barriers of closed-shell defects in hosts with a gap, on average, and 0.11 at worst.", "migration_barrier_eV": {"r2SCAN": 0.16, "HSE06": 0.19}, "r2SCAN_barrier_is_for_travel": "within the (0 0 1) plane", "directions": {"about": "These are r²SCAN's as relaxed, and those by extent count from form A. Directions and planes are in the conventional cell, and stand for their equivalents, which together may span more dimensions than one path does. All but the lowest had a lighter search, and so are upper bounds.", "r2SCAN_barriers_by_extent_of_travel_eV": {"within the (0 0 1) plane": 0.16}}, "path": {"about": "Structures and energies here are r²SCAN's as relaxed, before the final single points, and energies count from form A. A letter stands for all of a form's copies by symmetry, and a hop may be taken either way. Up to five of the lowest forms are listed, with those on the path. Other atoms than those named may lie well off their sites.", "forms": {"A": {"r2SCAN_energy_eV": 0.0, "is": "K between the sites. Nearest to the guest are 6 N at 2.67 to 2.69 Å and at least 6 B at 2.70 to 2.71 Å."}}, "hops": [{"hop": 1, "between": ["A", "A"], "largest_moves": "K by 2.5 Å", "r2SCAN_energies_along_it_eV": [0.0, 0.05, 0.16, 0.09, 0.02, 0.0], "is_the_highest": true}], "a_sequence_of_hops_that_repeats": [1], "at_the_highest_saddle": "Nearest to the guest are 2 B at 2.51 to 2.52 Å, 2 N at 2.52 Å, 4 N at 2.89 to 2.90 Å and at least 4 B at 2.94 Å."}, "r2SCAN_as_relaxed_by_sites_in_the_supercell_eV": {"128": 0.18, "432": 0.16, "128, for the larger cell's form and saddle": 0.17}, "structures": {"about": "The cells are the host's measured ones. The atoms are those within 4.5 Å of the guest, in Å from it, as r²SCAN relaxed them. The saddle needn't lie beside the lowest form.", "space_group": "P6_3/mmc (194)", "conventional_cell_ang": [[2.504, 0.0, 0.0], [-1.252, 2.169, 0.0], [0.0, 0.0, 6.661]], "supercell_ang": [[15.024, 0.0, 0.0], [-7.512, 13.011, 0.0], [0.0, 0.0, 19.983]], "lowest_form": ["K 0.00 0.00 0.00", "N -1.24 -0.71 2.26", "N 0.02 -1.44 -2.26", "N -1.24 0.74 -2.25", "N 1.28 -0.71 2.25", "N 0.02 1.47 2.25", "N 1.28 0.74 -2.25", "B -1.25 -0.72 -2.28", "B 0.02 -1.45 2.28", "B -1.25 0.75 2.28", "B 1.29 -0.72 -2.27", "B 0.02 1.48 -2.27", "B 1.29 0.75 2.27", "N -2.48 -1.43 -2.04", "N 0.02 -2.87 2.04", "B -2.50 -1.44 2.04", "N -2.49 1.46 2.04", "B 0.02 -2.89 -2.04", "B -2.49 1.47 -2.04", "N 2.52 -1.43 -2.03", "N 0.02 2.91 -2.03", "B 2.53 -1.43 2.03", "N 2.52 1.46 2.03", "B 0.02 2.92 2.03", "B 2.53 1.47 -2.03", "N -2.49 -2.87 1.91", "N -1.23 -3.60 -1.91", "N -3.74 -0.71 1.91", "N -3.73 0.74 -1.91", "B -2.49 -2.88 -1.92", "N 1.27 -3.60 -1.90", "B -3.74 -0.71 -1.92", "B -1.24 -3.60 1.91", "B -3.74 0.74 1.91", "N 2.52 -2.87 1.90", "N -2.48 2.90 -1.90", "B 1.27 -3.60 1.91", "N -1.23 3.63 1.90", "B 2.52 -2.88 -1.91", "B -2.49 2.91 1.91", "N 3.77 -0.71 1.90", "N 1.27 3.63 1.90", "N 3.77 0.74 -1.90", "B -1.24 3.63 -1.91", "N 2.52 2.90 -1.90", "B 3.78 -0.71 -1.91", "B 3.78 0.74 1.91", "B 1.27 3.63 -1.91", "B 2.52 2.91 1.91"], "highest_saddle": ["K 0.00 0.00 0.00", "B -0.63 0.36 -2.41", "B 0.64 -0.37 2.41", "N -0.64 0.37 2.41", "N 0.64 -0.37 -2.41", "N -0.62 1.80 -2.18", "N -1.87 -0.36 -2.18", "N 1.88 0.36 2.18", "N 0.63 -1.81 2.18", "B -0.64 1.82 2.22", "B -1.90 -0.36 2.22", "B 1.90 0.36 -2.22", "B 0.64 -1.83 -2.22", "N 0.62 2.52 2.05", "N -1.88 -1.80 2.05", "N 1.88 1.80 -2.05", "N -0.62 -2.53 -2.05", "B 0.63 2.53 -2.06", "B -1.88 -1.82 -2.06", "B 1.88 1.81 2.06", "B -0.63 -2.54 2.06", "B -1.88 2.53 -1.99", "B -3.13 0.36 -1.99", "B 3.13 -0.36 1.99", "B 1.88 -2.53 1.99", "N -1.88 2.53 2.01", "N -3.13 0.36 2.01", "N 3.13 -0.37 -2.01", "N 1.88 -2.53 -2.01", "N -3.12 1.80 -1.92", "N 3.13 -1.81 1.92", "B -3.14 1.81 1.95", "B 3.14 -1.81 -1.95", "N 0.63 3.96 -1.87", "N -3.12 -2.53 -1.87", "N 3.12 2.52 1.87", "N -0.63 -3.97 1.87", "B 0.62 3.97 1.87", "B -3.13 -2.53 1.87", "B 3.14 2.52 -1.87", "B -0.62 -3.98 -1.87"]}, "warnings_in_any_run_including_those_set_aside": {"cutoff_below_recommended": "The cutoff of 420 eV is below the recommended 500 eV.", "neb_end_point": "The last end point is roughly 0.002 eV above its minimum, with a residual force of 0.057 eV/Å, so the barrier from this end point is underestimated."}, "run_times": ["a first look at one charge, with several r²SCAN relaxations side by side, in our DFT code (129 atoms): 108 s on 16 vCPUs (AMD EPYC).", "a stretch of the search, which is many r²SCAN relaxations and elastic bands, in our DFT code, 2 runs (129 to 433 atoms): 1,004 to 2,227 s each on 16 vCPUs (AMD EPYC).", "r²SCAN single point, in our DFT code, 2 runs (129 atoms): 17 to 18 s each on 16 vCPUs (AMD EPYC).", "r²SCAN single point, at the higher cutoff and on the finer mesh, in our DFT code, 2 runs (433 atoms): 82 to 89 s each on 16 vCPUs (AMD EPYC).", "relaxations in r²SCAN and then in HSE06, in our DFT code (129 atoms): 64 s on 16 vCPUs (AMD EPYC).", "elastic bands in r²SCAN and then in HSE06, with their ends' relaxations, in our DFT code (129 atoms): 304 s on 16 vCPUs (AMD EPYC).", "HSE06 single point, in our DFT code (129 atoms): 42 s on 16 vCPUs (AMD EPYC).", "r²SCAN single points that test a closed shell against spin-polarised states, in our DFT code, 3 runs (129 to 433 atoms): 32 to 262 s each on 16 vCPUs (AMD EPYC)."]}